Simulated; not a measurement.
{"formula": "Cr5Te2Se6", "space_group": "C2/m", "property": "plasma frequency and Fermi velocity", "method": {"name": "r²SCAN", "program": "The DFT code and BoltzTraP2 26.3.1", "known_error": "In our tests on 28 metals, its plasma frequencies missed the measured ones by 13% in the median and were mostly too high, most of all in the magnets Fe and FeSn, at 1.7 and 2.6 times the measured."}, "notes": ["BoltzTraP2 interpolated the bands from 553 irreducible k-points. The sums over the Fermi surface are at 300 K, without spin–orbit coupling. The plasma frequency is Drude's, unscreened. All electrons are taken to have one mean free path λ, which isn't calculated. Correlations that make electrons heavier are left out.", "These are the figures of the magnetic order that is given, and can change much with that order.", "The remaining notes are on the crystal's structure and ground state.", "Without a U, r²SCAN can turn an insulating sulfide or selenide with moments into a metal, as r²SCAN did GaV₄S₈ in our tests, though most such metals had no gap in HSE06 either.", "r²SCAN can give a metal moments that are too large, or that the real one lacks, and can choose the wrong order.", "r²SCAN's large moments on Cr made several metals' volumes over 5% too large in our tests."], "caution": "The crystal's structure or ground state is in some doubt; see the notes after the results.", "values": {"plasma_frequency_eV": 1.97, "rms_fermi_velocity_1e5_m_per_s": 3.14, "resistivity_times_mean_free_path_1e-16_ohm_m2": 44.0, "lowest_plasma_frequency_eV": 1.77, "highest_plasma_frequency_eV": 2.16, "resistivity_times_mean_free_path_along_best_axis_1e-16_ohm_m2": 37.4, "resistivity_times_mean_free_path_along_worst_axis_1e-16_ohm_m2": 54.6, "spin_polarisation_of_current_percent": 68}, "structure": {"cell": {"a": 11.835, "b": 7.356, "c": 8.718, "beta": 132.57}, "sites": [["Cr", "2a", 0, 0, 0], ["Cr", "4h", 0, 0.2576, 0.5], ["Cr", "4i", 0.2643, 0, 0.0014], ["Te", "4i", 0.4388, 0, 0.6637], ["Se", "4i", 0.0243, 0, 0.3219], ["Se", "8j", 0.2154, 0.2377, 0.1654]], "relaxed_in": "r²SCAN", "starting_structure": "a calculated one from the Open Quantum Materials Database"}, "ground_state": {"method": "r²SCAN", "program": "dft", "energy_above_hull_meV_per_atom": 40, "magnetic_order": "ferromagnetic"}, "notes_on_the_results": {"notes": ["The plasma frequency is 2.16 eV at 18° from the normal to the bc plane, 1.96 along b and 1.77 at 18° from c, with a root mean square of 1.97.", "The resistivity times λ is 37.4 × 10⁻¹⁶ Ω m² at 15° from the normal to the bc plane, 43.2 along b and 54.6 at 15° from c, with a harmonic mean of 44.0.", "The mean plasma frequency is 1.81 eV for the majority spin and 0.79 eV for the minority spin, which add in squares. In these sums the two spins have 0.28 and 0.04 states per eV and atom, with root-mean-square velocities of 3.09 and 3.43 × 10⁵ m/s. With one relaxation time, the current's spin polarisation is 68%, in favour of the majority spin.", "The remaining notes are on the crystal's structure and ground state.", "Another structure of this formula, one from OQMD in space group C2/m too but with its atoms arranged differently, lies 19 meV per atom below the crystal."]}, "run_times": {"this_property": ["r²SCAN single point with band energies, 6 runs (13 atoms, 360 k-points, spin-polarised): from 51 s (bands at 78 k-points) to 2.1 min (bands at 320 k-points) on 16 vCPUs, summing to 9.2 min.", "BoltzTraP2, band interpolation and Boltzmann transport, 3 runs (13 atoms): from 2 s (9 bands, 78 irreducible k-points) to 3 s (8 bands, 553 irreducible k-points) on 4 vCPUs (AMD EPYC), summing to 8 s.", "Together these used 2.5 vCPU-hours."]}}